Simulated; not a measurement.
{"formula": "Y2Pd5Sn2", "space_group": "P4/mmm", "property": "relaxed structure and formation energy", "method": {"name": "r²SCAN", "program": "dft", "known_error": "On alloys and other crystals with few anions or none in our tests, it missed measured formation enthalpies by 0.05 eV per atom and volumes by 1.5% on average. Its competing phases and elements may have used any of our builds. Put on one zero, their energies agreed within 0.13 meV per atom in nine of ten, but about one magnetic run in fifty ended in another state."}, "notes": ["The values with spin–orbit coupling rest on a further run, with no atom moved. All the others leave it out.", "The hull is built from a list of measured and predicted phases of these elements, in the same method. Most of those were relaxed by a learned potential and then loosely by DFT, which in a few left the potential's cell as it was.", "In our tests the cohesive energies of 22 transition metals missed by 0.4 eV per atom on average, and a compound carries its elements' errors in proportion.", "The states at the Fermi level are averaged over about 0.1 eV.", "A label such as Y1 counts that element's sites, in the structure's order.", "The formation energy is relative to hcp Y (ferromagnetic in r²SCAN, unlike the real metal; the moments lower that metal by about 40 meV per Y atom), fcc Pd (ferromagnetic in r²SCAN, unlike the real metal; the moments lower that metal by about 10 meV per Pd atom) and grey Sn.", "Our list of phases has no other structure of this formula, so none was compared.", "r²SCAN puts grey tin, the reference for Sn, about 0.1 eV per atom too far below white tin, the metal (against the real difference in Mehl et al., arXiv:2010.07168). So a metal's formation energy can be about 0.1 eV too high for each Sn atom, as our fit to measured intermetallics also finds, with a wide scatter. That changes its energy above the hull only where elemental Sn is a competing phase."], "values": {"formation_energy_eV_per_atom": -0.753, "energy_above_hull_meV_per_atom": 113, "cohesive_energy_eV_per_atom": 4.67, "band_gap_eV": 0.0, "states_at_fermi_level_per_eV_per_atom": 0.38, "unenhanced_sommerfeld_coefficient_mJ_per_K2_per_mol_of_atoms": 0.89, "density_g_per_cm3": 8.87, "volume_Å3_per_atom": 19.71, "magnetic_order": "none", "formation_energy_with_spin_orbit_eV_per_atom": -0.749, "band_gap_with_spin_orbit_eV": 0.0, "states_at_fermi_level_with_spin_orbit_per_eV_per_atom": 0.38, "dimensions_of_bonding": 3, "is_polar": false, "nearest_neighbours_Å": {"Pd–Sn": 2.6, "Pd–Pd": 2.89, "Y–Pd": 2.89, "Y–Sn": 3.35}, "neighbours": {"Y1": "12 Pd (8 at 2.89 and 4 at 3.05 Å) [cuboctahedron]", "Y2": "8 Sn at 3.35 Å and 8 Pd at 3.56 Å", "Pd1": "8 Pd at 2.89 Å and 4 Y at 3.05 Å", "Pd2": "2 Sn at 2.60 Å (112° apart), 4 Y (2 at 2.89 and 2 at 3.56 Å) and 6 Pd (2 at 2.89 and 4 at 3.05 Å)", "Sn": "4 Pd at 2.60 Å, 1 Sn at 2.75 Å and 4 Y at 3.35 Å"}, "lowest_mixture_of_other_formulas": [{"formula": "YPd2Sn", "space_group": "P6_3/mmc", "share_of_atoms": 0.741, "formation_energy_eV_per_atom": -0.913, "structure_is_by_analogy": true}, {"formula": "YPd3", "space_group": "Pm-3m", "share_of_atoms": 0.148, "formation_energy_eV_per_atom": -0.883, "structure_is_from": "the Materials Project"}, {"formula": "Pd2Sn", "space_group": "Pnma", "share_of_atoms": 0.111, "formation_energy_eV_per_atom": -0.528, "structure_is_from": "the Materials Project"}], "energy_above_that_mixture_meV_per_atom": 113}, "structure": {"cell": {"a": 4.315, "c": 9.526}, "sites": [["Y", "1a", 0, 0, 0], ["Y", "1b", 0, 0, 0.5], ["Pd", "1c", 0.5, 0.5, 0], ["Pd", "4i", 0, 0.5, 0.2024], ["Sn", "2h", 0.5, 0.5, 0.3556]], "relaxed_in": "r²SCAN", "before_relaxation": {"source": "a guess, made by putting other elements into a known structure and scaling its cell", "space_group": "P4/mmm", "cell": {"a": 4.359, "c": 9.444}, "sites": [["Y", "1a", 0, 0, 0], ["Y", "1b", 0, 0, 0.5], ["Pd", "1c", 0.5, 0.5, 0], ["Pd", "4i", 0, 0.5, 0.2242], ["Sn", "2h", 0.5, 0.5, 0.3658]]}}, "notes_on_the_results": {"notes": ["DFT reaches this structure both by itself and after a learned potential has taken the relaxation's first steps. No distortion of lower symmetry was looked for, except any that an order of spins or orbitals brings, so the crystal may be unstable against one.", "The YPd₂Sn in the mixture lies 28 meV per atom below a measured form, which is in space group Fm-3m (COD 1523938).", "No lower state came from starting with parallel or opposed spins."]}, "run_times": {"relaxation_and_ground_state": ["The learned potential PET-MAD, first guess at the structure, which DFT may not use (9 atoms): 17 s on 4 vCPUs (AMD EPYC).", "r²SCAN single point, 13 runs: from 8 s (9 atoms, 192 k-points, light settings) to 39 s (18 atoms, 98 k-points, spin-polarised, light settings) on 4 vCPUs (AMD EPYC), summing to 3.5 min.", "r²SCAN single point (18 atoms, 128 k-points, spin-polarised, light settings): 15 s on 16 vCPUs (AMD EPYC).", "r²SCAN relaxation, 2 runs (9 atoms): 13 s (72 k-points, 5 steps) and 17 s (216 k-points, 6 steps) on 4 vCPUs (AMD EPYC).", "r²SCAN single point with band energies (9 atoms, 256 k-points, bands at 126 k-points): 9 s on 16 vCPUs (AMD EPYC).", "r²SCAN single point with density of states (9 atoms, 147 k-points, 1,176-point k-mesh for the density of states): 15 s on 4 vCPUs (AMD EPYC).", "r²SCAN+SOC single point with density of states (9 atoms, 147 k-points, 1,176-point k-mesh for the density of states): 24 s on 16 vCPUs (AMD EPYC).", "Together these used 31 vCPU-minutes."]}}